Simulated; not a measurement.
{"formula": "PbCrVO5", "space_group": "C2/c", "property": "magnetic ground state among collinear orders", "method": {"name": "r²SCAN+U (U = 1 eV on Cr and 1 eV on V)", "program": "dft", "known_error": "On oxides and halides with a U in our tests, it told rightly whether a magnet has a net moment or is an antiferromagnet in 158 of 184, missed measured ordered moments by 0.3 μB on average, and gave an order to 10 of 11 that really have none. Its competing phases and elements may have used any of our builds. Put on one zero, their energies agreed within 0.13 meV per atom in nine of ten, but about one magnetic run in fifty ended in another state."}, "notes": ["The moments are spins alone, and a site's is that within a sphere whose radius is about 0.4 of its atom's shortest bond.", "The values with spin–orbit coupling rest on a further run, with no atom moved and the spins started along c. All the others leave it out.", "In our tests on oxides, the gap in r²SCAN with a U missed measured ones by 0.5 eV on average, and was about as often too wide as too narrow."], "caution": "Some of these results are doubtful; see the notes after them.", "values": {"magnetic_order": "antiferromagnetic", "kind_of_order_is_decided_in_this_method": true, "net_moment_μB_per_formula_unit": 0.0, "site_moments_μB": {"Cr": [2.33, -2.33]}, "with_spin_orbit": {"sizes_of_spin_moments_μB": {"Cr": 2.33}}, "without_it_on_the_same_k_points": {"sizes_of_spin_moments_μB": {"Cr": 2.33}}, "list_of_orders": [{"order": "the ground state's order (spins opposed in all of the Cr–Cr pairs at 3.66 Å and none at 5.77 Å)", "energy_meV_per_magnetic_atom": -26}, {"order": "spins opposed in all of the Cr–Cr pairs at 3.66 Å and all at 5.77 Å", "energy_meV_per_magnetic_atom": -25}, {"order": "spins opposed in all of the Cr–Cr pairs at 3.66 Å and half at 5.77 Å", "energy_meV_per_magnetic_atom": -25}, {"order": "spins opposed in half of the Cr–Cr pairs at 3.66 Å and all at 5.77 Å", "energy_meV_per_magnetic_atom": -13.2}, {"order": "parallel spins", "energy_meV_per_magnetic_atom": 0}]}, "structure": {"cell": {"a": 6.983, "b": 9.179, "c": 7.314, "beta": 115.26}, "sites": [["Pb", "4e", 0, 0.3064, 0.25], ["Cr", "4a", 0, 0, 0], ["V", "4e", 0, 0.6881, 0.25], ["O", "4e", 0, 0.065, 0.25], ["O", "8f", 0.094, 0.2039, 0.6086], ["O", "8f", 0.1989, 0.4209, 0.9044]], "relaxed_in": "r²SCAN+U (U = 1 eV on Cr and 1 eV on V)", "starting_structure": "a calculated one from the Alexandria database"}, "ground_state": {"method": "r²SCAN+U", "program": "dft", "energy_above_hull_meV_per_atom": 43}, "notes_on_the_results": {"notes": ["By their coarse meshes of k-points, the list's energies can be several meV off.", "Spins are opposed in all of the Cr–Cr pairs at 3.66 Å. The spins form alternating (001) layers, 3.3 Å apart. The pairs that O bridges at over 140° are Cr–O–Cr at 3.66 Å (144°), all opposed.", "This is the lowest state found from ten collinear starts. The list's distances and energies, per Cr, are from rougher runs with fewer k-points, on the structure relaxed from parallel spins. With the two compared states relaxed and with the full k-points, this state lies 28 meV per Cr below parallel spins. The list leaves out further states, from −13.0 up."]}}